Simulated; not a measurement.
{"formula": "Ba6Bi2P", "space_group": "P2_1/c", "property": "electric field gradients and quadrupole couplings", "method": {"name": "r²SCAN+rVV10", "program": "dft", "known_error": "In our tests on 74 crystals, none a known magnet or with a U, 83 quadrupole couplings lay typically 10% from the measured ones, but small ones can be far off, and in four salts with nearly degenerate d orbitals Fe's Mössbauer splittings were mostly 1.6 to 3 times too large."}, "notes": ["The gradients are for atoms at rest. Vzz is the tensor's principal value of largest size. A coupling is the size of eQVzz/h, for the isotope's tabulated quadrupole moment Q (Stone, IAEA, INDC(NDS)-0833, 2021, and for Bi arXiv:2503.19488). A site's number counts its element's sites in the structure's order. The gradients are calculated with harder PAW data than usual, which can change the gradients at elements other than Bi by about a tenth.", "Spin–orbit coupling is left out, which can move the gradients at and beside Bi. In our tests it moved some heavy elements' by next to nothing, and Bi's in Bi₂Se₃ by over half.", "The gradients are those of the magnetic state, whose order, uneven filling of the orbitals or slight distortion can give a site a gradient or an asymmetry that the structure's symmetry forbids. Where it makes a site's atoms differ, the largest is given. An NQR line leaves out the hyperfine field of that order, which would split it."], "caution": "Some of these results are doubtful; see the notes after them.", "values": {"sites": {"Ba1": {"Vzz_1e21_V_per_m2": 6.41, "asymmetry": 0.78, "isotope": "137Ba", "quadrupole_coupling_size_MHz": 36.6, "highest_NQR_line_MHz": 20.1}, "Ba2": {"Vzz_1e21_V_per_m2": 12.8, "asymmetry": 0.85, "isotope": "137Ba", "quadrupole_coupling_size_MHz": 73.1, "highest_NQR_line_MHz": 40.7}, "Ba3": {"Vzz_1e21_V_per_m2": -8.22, "asymmetry": 0.5, "isotope": "137Ba", "quadrupole_coupling_size_MHz": 46.9, "highest_NQR_line_MHz": 24.4}, "Bi": {"Vzz_1e21_V_per_m2": -15.0, "asymmetry": 1.0, "isotope": "209Bi", "quadrupole_coupling_size_MHz": 153, "highest_NQR_line_MHz": 23.4}, "P": {"Vzz_1e21_V_per_m2": -1.32, "asymmetry": 0.34}}}, "structure": {"cell": {"a": 7.817, "b": 9.576, "c": 13.361, "beta": 123.98}, "sites": [["Ba", "4e", 0.1407, 0.0367, 0.2628], ["Ba", "4e", 0.2049, 0.7014, 0.057], ["Ba", "4e", 0.3928, 0.162, 0.0601], ["Bi", "4e", 0.3004, 0.1129, 0.7416], ["P", "2a", 0, 0, 0]], "relaxed_in": "r²SCAN+rVV10", "starting_structure": "a calculated one from the Alexandria database"}, "ground_state": {"method": "r²SCAN+rVV10", "program": "dft", "energy_above_hull_meV_per_atom": 51, "magnetic_order": "ferromagnetic", "kind_of_order_is_decided_in_this_method": false}, "notes_on_the_results": {"notes": ["At Bi, a coarser mesh of k-points changes the gradient by 12%.", "By Löwdin's projections, Bi's p orbital along the axis of Vzz holds 1.32 electrons, and the two across it 1.31 each on average. These counts move charge from anions to cations, so they compare only between sites with like neighbours, and to about 0.03 electron. In our tests an imbalance of under 0.2 electron followed the gradient poorly.", "At Ba1, Ba2, Ba3 and P, a coarser mesh of k-points may change the gradient by up to a quarter, or by 0.04 × 10²¹ V/m² where it is small.", "Where the asymmetry is near 1, Vzz's sign and axis say little.", "The remaining notes are on the crystal's structure and ground state.", "The magnetic order is undecided, since the lowest states are too close to rank with confidence. DFT often gives a metal weak moments that the real one lacks, so this one's may not be real."]}, "run_times": {"this_property": ["r²SCAN+rVV10 single point with electric field gradients, 2 runs (18 atoms, spin-polarised, 800 eV cutoff): 14 min (120 k-points) and 72 min (240 k-points) on 16 vCPUs (Intel Xeon).", "r²SCAN+rVV10 single point (18 atoms, 120 k-points, spin-polarised): 4.4 min on 16 vCPUs (Intel Xeon).", "Together these used 24 vCPU-hours."]}}